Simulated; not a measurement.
{"formula": "Li3AgCl4", "space_group": "Pmn2_1", "property": "relaxed structure and formation energy", "method": {"name": "r²SCAN", "program": "dft", "known_error": "On oxides and halides in our tests, it missed measured formation enthalpies by 0.07 eV per atom and volumes by 1% on average. Its competing phases and elements may have used any of our builds. Put on one zero, their energies agreed within 0.13 meV per atom in nine of ten, but about one magnetic run in fifty ended in another state."}, "notes": ["A learned potential took the relaxation's first steps, and DFT finished it. No distortion of lower symmetry was looked for, except any that an order of spins or orbitals brings, so the crystal may be unstable against one.", "The hull is built from a list of measured and predicted phases of these elements, in the same method. Most of those were relaxed by a learned potential and then loosely by DFT, which in a few left the potential's cell as it was.", "In our tests the cohesive energies of 22 transition metals missed by 0.4 eV per atom on average, and a compound carries its elements' errors in proportion.", "A label such as Li1 counts that element's sites, in the structure's order.", "The formation energy is relative to bcc Li, fcc Ag and Cl₂ molecules.", "Our list of phases has no other structure of this formula, so none was compared.", "r²SCAN puts Cu's and Ag's filled d levels too high, so such a compound's gap is typically 1 to 2 eV too narrow, and can close."], "structure": {"cell": {"a": 7.956, "b": 6.863, "c": 6.401}, "sites": [["Li", "2a", 0, 0.1737, 0], ["Li", "4b", 0.2488, 0.6654, 0.0018], ["Ag", "2a", 0, 0.8348, 0.4991], ["Cl", "2a", 0, 0.1927, 0.6309], ["Cl", "2a", 0, 0.8396, 0.0925], ["Cl", "4b", 0.2341, 0.3435, 0.1326]], "relaxed_in": "r²SCAN", "before_relaxation": {"source": "a calculated one from the Alexandria database", "space_group": "Pmn2_1", "cell": {"a": 8.055, "b": 7.022, "c": 6.382}, "sites": [["Li", "2a", 0, 0.1716, 0], ["Li", "4b", 0.2486, 0.665, 0.0017], ["Ag", "2a", 0, 0.8363, 0.5088], ["Cl", "2a", 0, 0.1935, 0.6267], ["Cl", "2a", 0, 0.8398, 0.0947], ["Cl", "4b", 0.2334, 0.3449, 0.1276]]}}, "values": {"formation_energy_eV_per_atom": -1.702, "energy_above_hull_meV_per_atom": 12, "cohesive_energy_eV_per_atom": 3.3, "band_gap_eV": 4.15, "gap_is_direct": false, "least_direct_gap_eV": 4.16, "density_g_per_cm3": 2.57, "volume_Å3_per_atom": 21.84, "magnetic_order": "none", "dimensions_of_bonding": 3, "is_polar": true, "nearest_neighbours_Å": {"Li–Cl": 2.36, "Ag–Cl": 2.59}, "neighbours": {"Li1": "4 Cl (2 at 2.36 and 2 at 2.37 Å) [LiCl₄ tetrahedron, angles 105 to 113°]", "Li2": "4 Cl (3 at 2.37 and 1 at 2.38 Å) [LiCl₄ tetrahedron, angles 108 to 114°]", "Ag": "4 Cl (2 at 2.59 and 2 at 2.60 Å) [AgCl₄ tetrahedron]", "Cl1": "3 Li at 2.37 Å and 1 Ag at 2.60 Å", "Cl2": "3 Li (1 at 2.37 and 2 at 2.38 Å) and 1 Ag at 2.60 Å", "Cl3": "3 Li (1 at 2.36 and 2 at 2.37 Å) and 1 Ag at 2.59 Å"}, "shortest_distances_of_other_pairs_Å": {"Li–Li": 3.91, "Li–Ag": 3.92}, "lowest_mixture_of_other_formulas": [{"formula": "LiCl", "space_group": "Fm-3m", "share_of_atoms": 0.75, "formation_energy_eV_per_atom": -2.071, "structure_is_from": "the Materials Project"}, {"formula": "AgCl", "space_group": "Fm-3m", "share_of_atoms": 0.25, "formation_energy_eV_per_atom": -0.642, "structure_is_from": "the Materials Project"}], "energy_above_that_mixture_meV_per_atom": 12}, "notes_on_the_results": {"notes": ["Through its 4 Cl, each Li shares corners with 8 Li (Li–Cl–Li 112 to 115°) and 4 Ag. Through its 4 Cl, Ag shares corners with 12 Li.", "The relaxed crystal is itself among the listed phases, one from Alexandria.", "No moments survive from a start with parallel spins.", "The band gap is indirect, from the zone-boundary point k = (0.5, 0, 0.5) to Γ. The least direct gap lies at Γ. Here k is in the reciprocal axes of the conventional cell."]}, "run_times": {"relaxation_and_ground_state": ["The learned potential PET-MAD, first guess at the structure, which DFT may not use (16 atoms): 11 s on 4 vCPUs (Intel Xeon).", "r²SCAN single point, 2 runs (16 atoms): 20 s (36 k-points, spin-polarised) and 22 s (120 k-points) on 4 vCPUs (AMD EPYC).", "r²SCAN relaxation (16 atoms, 36 k-points, 4 steps): 18 s on 4 vCPUs (AMD EPYC).", "r²SCAN single point with band energies (16 atoms, 36 k-points, bands at 56 k-points): 10 s on 16 vCPUs (AMD EPYC).", "r²SCAN single point with band energies (16 atoms, 36 k-points, bands at 18 k-points): 15 s on 4 vCPUs (AMD EPYC).", "Together these used 8.4 vCPU-minutes."]}}